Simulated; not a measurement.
{"formula": "BN", "space_group": "P6_3/mmc", "property": "a dopant's or impurity's charge states, levels and formation energy", "of": {"defect": "Mo on B's site"}, "series": ["Guests on B's site in BN (P6_3/mmc)", "Mo on B's site in different crystals"], "results": {"r²SCAN+rVV10": {"method": {"name": "r²SCAN+rVV10 supercell at one k-point, searched from several starting structures in PBEsol, corrected for its size, and set against HSE06's band edges, with the energies of the states that are stable or nearly so from a larger supercell of 200 atoms", "program": "VASP 6.6.1 for the supercells and the alignment of the band edges, and our DFT code for the host's permittivities, gap in HSE06 and competing phases, with our own scripts for the search, the relaxations and the size correction", "known_error": "As it's run here, against 33 measured levels of 4d and 5d metals on a site (21 in Si or Ge), this method was 0.18 eV off on average, or 14% of the gap (35% at worst), and mostly too high, where guessing mid-gap is 26% off. Any that it didn't find in the gap (5) count as at its edge. That passed our mark. The tests of the method as it's run here weren't blind: the calculation, and our rules for which values count, were refined after results on those cases had been seen, though nothing was fitted to them. Formation energies were checked only for 8 interstitial 3d metals in Si, and were 0.43 eV (16%) from measured ones on average, and mostly too low.", "formation_energies": "They are VASP's, all lowered by 0.07 eV, which is our DFT code's difference from it on single points at a charge of +1, each with its own elements. That is because VASP's PAW files here are lighter."}, "values": {"host_band_gap_in_HSE06_eV": 5.51, "stable_charges": [2, 1, 0, -1, -2], "transition_levels": [{"charges": "+2/+1", "above_valence_band_eV": 0.6, "below_conduction_band_eV": 4.92}, {"charges": "+1/0", "above_valence_band_eV": 2.91, "below_conduction_band_eV": 2.61}, {"charges": "0/-1", "above_valence_band_eV": 3.9, "below_conduction_band_eV": 1.61}, {"charges": "-1/-2", "above_valence_band_eV": 5.29, "below_conduction_band_eV": 0.23}], "formation_energy_with_fermi_level_at_valence_band_top_eV": {"+3": 2.58, "+2": 1.94, "+1": 2.54, "0": 5.45, "-1": 9.35, "-2": 14.63}, "formation_energy_with_fermi_level_in_mid_gap_eV": 5.29, "growth_for_these_energies": {"favours_the_defect": "most", "chemical_potentials_from_elements_at_0_K_eV": {"Mo": -0.05, "B": -1.64}, "in_equilibrium_with": ["solid Mo₄N₃ from OQMD", "solid Mo₅N₆ (structure by analogy)"]}, "unpaired_electrons": {"+2": 1, "+1": 2, "0": null, "-1": 0, "-2": 1}, "capture_of_a_carrier": {"charge_before": 0, "captures": "hole", "zero_phonon_line_eV": 2.91, "relaxation_energy_eV": 0.85, "mean_phonon_energy_meV": 78, "huang_rhys_factor": null, "classical_barrier_to_nonradiative_capture_eV": 1.25, "emission_peak_if_radiative_eV": 2.06, "emission_width_at_300_K_eV": 0.64}}, "bader_charges": {"method": "Bader's partition of r²SCAN+rVV10's density in our DFT code, on VASP's structures and spins, in units of e. They are usually much smaller than formal charges.", "by_the_cell's_charge": {"+2": {"guest": 2.09, "atom_that_it_replaces": 2.31, "nearest_neighbours": [{"element": "N", "count": 4, "mean_charge": -1.93, "in_the_perfect_crystal": -2.31}]}, "+1": {"guest": 1.86, "atom_that_it_replaces": 2.31, "nearest_neighbours": [{"element": "N", "count": 4, "mean_charge": -2.02, "in_the_perfect_crystal": -2.31}]}, "0": {"guest": 1.61, "atom_that_it_replaces": 2.31, "nearest_neighbours": [{"element": "N", "count": 4, "mean_charge": -2.1, "in_the_perfect_crystal": -2.31}]}, "−1": {"guest": 1.45, "atom_that_it_replaces": 2.31, "nearest_neighbours": [{"element": "B", "count": 3, "mean_charge": 2.11, "in_the_perfect_crystal": 2.31}, {"element": "N", "count": 4, "mean_charge": -2.11, "in_the_perfect_crystal": -2.31}]}, "−2": {"guest": 1.22, "atom_that_it_replaces": 2.31, "nearest_neighbours": [{"element": "B", "count": 3, "mean_charge": 2.04, "in_the_perfect_crystal": 2.31}, {"element": "N", "count": 4, "mean_charge": -2.16, "in_the_perfect_crystal": -2.31}]}}}, "second_code": {"method": "Our DFT code repeated the stable states in r²SCAN+rVV10 as single points on VASP's structures and spins, with its own PAW files and its own energies of the elements. It then searched each for a lower electronic state, with the spin free and the atoms held. The structures, the band edges, any change in a larger supercell and any hydrogen-like estimate are taken from the first calculation, so those aren't checked.", "levels_above_valence_band": {"(+2/+1)": {"VASP_eV": 0.6, "dft_eV": 0.59, "difference_as_percent_of_the_gap": -0.2}, "(+1/0)": {"VASP_eV": 2.91, "dft_eV": 2.91, "difference_as_percent_of_the_gap": 0.0}, "(0/−1)": {"VASP_eV": 3.9, "dft_eV": 3.88, "difference_as_percent_of_the_gap": -0.4}, "(−1/−2)": {"VASP_eV": 5.29, "dft_eV": 5.25, "difference_as_percent_of_the_gap": -0.7}}, "formation_energy_from_the_elements_in_mid_gap": {"VASP_eV": 6.95, "dft_eV": 6.88, "difference_as_percent": -1.0}, "search_by_charge": {"+2": "It found no state more than 0.05 eV lower.", "+1": "It found no state more than 0.05 eV lower.", "0": "It found no state more than 0.05 eV lower.", "−1": "It found no state more than 0.05 eV lower.", "−2": "It found no state more than 0.05 eV lower."}}, "g0w0": {"method": "Our DFT code ran G₀W₀ from r²SCAN, without spin–orbit coupling, on the host's own cell, with a k-mesh of 6×6×2, and on the defect's closed shells, with the supercell's 96 sites and one k-point. A closed shell's quasiparticle gives the level with the atoms held, and our own code corrects that for the cell's size, taking its charge as a point. VASP's energy of the relaxation that follows is added where an electron leaves, and subtracted where one arrives. A level that takes several electrons at once is the mean of its steps. These levels weren't converged in the cell's size or checked against measurements, and a d or f level can depend strongly on the functional from which G₀W₀ starts.", "host's_gap_eV": 6.34, "levels": {"(−1/−2)": {"r²SCAN+rVV10's_level_as_percent_of_HSE06's_gap": 96, "G₀W₀'s_level_above_its_valence_band_eV": 5.68, "as_percent_of_its_gap": 90, "steps": [{"from_charge": -1, "to_charge": -2, "G₀W₀'s_level_with_the_atoms_held_eV": 6.41, "r²SCAN+rVV10's_relaxation_energy_eV": 0.69, "change_in_a_larger_supercell_eV": -0.04}]}}}}, "HSE06": {"method": {"name": "HSE06 supercell at one k-point, with the atoms relaxed from where r²SCAN+rVV10 left them after a search in PBEsol, and corrected for its size, with r²SCAN+rVV10's changes of energy in a larger supercell of 200 atoms", "program": "Our DFT code, after the semilocal runs in VASP 6.6.1, with our own scripts for the search, the relaxations and the size correction", "known_error": "As it's run here, against 33 measured levels of 4d and 5d metals on a site (21 in Si or Ge), this method was 0.12 eV off on average, or 10% of the gap (32% at worst), and mostly too high, where guessing mid-gap is 26% off. Any that it didn't find in the gap (6) count as at its edge. That passed our mark. The tests of the method as it's run here weren't blind: the calculation, and our rules for which values count, were refined after results on those cases had been seen, though nothing was fitted to them."}, "values": {"host_band_gap_eV": 5.51, "stable_charges": [2, 1, 0, -1, -2], "transition_levels": [{"charges": "+2/+1", "above_valence_band_eV": 0.41, "below_conduction_band_eV": 5.1}, {"charges": "+1/0", "above_valence_band_eV": 2.92, "below_conduction_band_eV": 2.6}, {"charges": "0/-1", "above_valence_band_eV": 3.85, "below_conduction_band_eV": 1.66}, {"charges": "-1/-2", "above_valence_band_eV": 5.3, "below_conduction_band_eV": 0.21}], "capture_of_a_carrier": {"charge_before": 0, "captures": "hole", "zero_phonon_line_eV": 2.92, "relaxation_energy_eV": 0.9, "mean_phonon_energy_meV": 83, "huang_rhys_factor": null, "classical_barrier_to_nonradiative_capture_eV": 1.12, "emission_peak_if_radiative_eV": 2.01, "emission_width_at_300_K_eV": 0.67}}}, "DD-RSH-CAM": {"method": {"name": "DD-RSH-CAM supercell at one k-point, with the atoms relaxed from where r²SCAN+rVV10 left them after a search in PBEsol, and corrected for its size, with r²SCAN+rVV10's changes of energy in a larger supercell of 200 atoms", "program": "Our DFT code, after the semilocal runs in VASP 6.6.1, with our own scripts for the search, the relaxations and the size correction", "known_error": "As it's run here, against 31 measured levels of 4d and 5d metals on a site (21 in Si or Ge), this method was 0.17 eV off on average, or 13% of the gap (32% at worst), and mostly too high, where guessing mid-gap is 25% off. Any that it didn't find in the gap (6) count as at its edge. That passed our mark. It gave no value for 2 more. The tests of the method as it's run here weren't blind: the calculation, and our rules for which values count, were refined after results on those cases had been seen, though nothing was fitted to them."}, "values": {"host_band_gap_eV": 6.73, "stable_charges": [2, 1, 0, -1, -2], "transition_levels": [{"charges": "+2/+1", "above_valence_band_eV": 0.84, "below_conduction_band_eV": 5.89}, {"charges": "+1/0", "above_valence_band_eV": 3.53, "below_conduction_band_eV": 3.2}, {"charges": "0/-1", "above_valence_band_eV": 4.88, "below_conduction_band_eV": 1.85}, {"charges": "-1/-2", "above_valence_band_eV": 6.07, "below_conduction_band_eV": 0.66}], "capture_of_a_carrier": {"charge_before": 0, "captures": "hole", "zero_phonon_line_eV": 3.53, "relaxation_energy_eV": 0.97, "mean_phonon_energy_meV": 86, "huang_rhys_factor": null, "classical_barrier_to_nonradiative_capture_eV": 1.7, "emission_peak_if_radiative_eV": 2.56, "emission_width_at_300_K_eV": 0.7}}}}, "agreement": "The functionals r²SCAN+rVV10, HSE06 and DD-RSH-CAM agree that this defect can turn positive (a donor level) or negative (an acceptor level), and that it is stable at a charge of +2, +1, 0, −1 and −2. A level counts here however deep it is, and needn't dope the crystal. Of the levels that can be compared, (−1/−2) differs most: r²SCAN+rVV10, HSE06 and DD-RSH-CAM put it 96%, 96% and 90% of the way up their gaps, and differ by 6% of the gap. These results aren't independent: the hybrids start from r²SCAN+rVV10's structures and spins, or from each other's, and try no other charge, and r²SCAN+rVV10 takes HSE06's band edges.", "formation_energy_from_the_elements_in_mid_gap": {"about": "The guest comes from its element at 0 K, and any atom that it replaces returns to its own, so no compound limits their chemical potentials. The Fermi level is in the middle of HSE06's gap, and each method has its own lowest charge there. The elements have r²SCAN's structures and magnetic orders in each method, but for weak moments and moves worth under 0.05 eV, and any change that r²SCAN found in a larger supercell is added in each. Unless it's noted otherwise, the r²SCAN and rev-vdW-DF2 values are VASP's, shifted by our DFT code's difference from it on single points in r²SCAN. The HSE06 value comes from the same code and supercells as its levels, with no dispersion forces. The rev-vdW-DF2 value comes from single points in VASP on r²SCAN's structures and spins, at each charge within 0.5 eV of the lowest in r²SCAN. HSE06's and rev-vdW-DF2's formation energies haven't been checked against measurements. HSE06's value rests on elemental Mo, and a hybrid is poorly suited to a metal with partly filled d bands.", "r²SCAN+rVV10": {"program": "VASP, shifted towards our DFT code", "charge": 1, "energy_eV": 6.88}, "HSE06": {"program": "our DFT code", "charge": 1, "energy_eV": 6.97, "by_charge_with_fermi_level_at_valence_band_top_eV": {"+2": 3.8, "+1": 4.21, "0": 7.13, "−1": 10.98, "−2": 16.29}}, "rev-vdW-DF2": {"program": "VASP, shifted towards our DFT code", "charge": 1, "energy_eV": 7.13}, "agreement": {"on_the_sign": "they agree", "spread_eV": 0.25, "spread_as_percent_of_the_mean_size": 4}}, "explaining_quantities": {"about": "These are for the first supercell, and the charges that came out stable, except those whose energy is only an estimate. Each functional relaxes from the last one's structure, and stops once it's predicted to gain under 8 meV more (16 in r²SCAN, after its first step), so distances may be a few hundredths of an Å off its own minimum, or still the last one's. One k-point can split bonds that should be equal, by as much as 6% for a soft centre in a narrow gap, and so a splitting of that size doesn't show a real distortion. A guest's move off its site may be false too. Orbitals are Kohn–Sham ones at the supercell's one k-point, which misses the band edges, and count from that functional's own valence-band top with no correction for the cell's charge, so they aren't transition levels. The nearest atoms needn't all be bonded.", "host_band_edges_on_r²SCAN+rVV10's_structure_with_the_mean_potentials_aligned": {"r²SCAN+rVV10": {"valence_band_top_eV": 0.0, "conduction_band_bottom_eV": 4.76}, "HSE06": {"valence_band_top_eV": -0.55, "conduction_band_bottom_eV": 4.96}}, "host_static_permittivity_in_r²SCAN_principal_values": [3.2, 6.3, 6.3], "r²SCAN+rVV10": {"moments_and_shares": "within VASP's atomic spheres", "nearest_atoms_of_the_replaced_atom_Å": {"N": [1.44, 1.44, 1.44]}, "by_charge": {"+2": {"nearest_atoms_Å": {"N": [1.85, 1.85, 1.86, 2.19]}, "guest_off_its_site_Å": 1.1, "largest_move_of_a_host_atom_Å": 0.24, "the_cell's_moment_μB": 1, "moment_on_the_guest_μB": 0.83, "highest_filled_orbital": {"eV": 0.48, "percent_on_the_guest": 63}, "lowest_empty_orbital": {"eV": 1.02, "percent_on_the_guest": 68}}, "+1": {"nearest_atoms_Å": {"N": [1.9, 1.9, 1.9, 2.23]}, "guest_off_its_site_Å": 1.21, "largest_move_of_a_host_atom_Å": 0.21, "the_cell's_moment_μB": 2, "moment_on_the_guest_μB": 1.59, "highest_filled_orbital": {"eV": 1.11, "percent_on_the_guest": 68}, "lowest_empty_orbital": {"eV": 3.0, "percent_on_the_guest": 72}}, "0": {"is_settled": false, "nearest_atoms_Å": {"N": [1.97, 1.97, 1.99, 2.38]}, "guest_off_its_site_Å": 1.25, "largest_move_of_a_host_atom_Å": 0.44, "the_cell's_moment_μB": 3, "moment_on_the_guest_μB": 2.29, "highest_filled_orbital": {"eV": 2.29, "percent_on_the_guest": 67}, "lowest_empty_orbital": {"eV": 3.72, "percent_on_the_guest": 71}}, "-1": {"nearest_atoms_Å": {"N": [1.96, 1.96, 1.96, 2.2], "B": [2.36, 2.38, 2.38]}, "guest_off_its_site_Å": 1.45, "largest_move_of_a_host_atom_Å": 0.39, "the_cell's_moment_μB": 0, "highest_filled_orbital": {"eV": 2.58, "percent_on_the_guest": 66}, "lowest_empty_orbital": {"eV": 4.27, "percent_on_the_guest": 71}}, "-2": {"nearest_atoms_Å": {"N": [2.03, 2.04, 2.09, 2.27], "B": [2.23, 2.43, 2.43]}, "guest_off_its_site_Å": 1.49, "largest_move_of_a_host_atom_Å": 0.47, "the_cell's_moment_μB": 1, "moment_on_the_guest_μB": 0.88, "highest_filled_orbital": {"eV": 3.15, "percent_on_the_guest": 57}, "lowest_empty_orbital": {"eV": 4.8, "percent_on_the_guest": 72}}}}, "HSE06": {"moments_and_shares": "Hirshfeld's and Voronoi's, in our DFT code", "nearest_atoms_of_the_replaced_atom_Å": {"N": [1.44, 1.44, 1.44]}, "by_charge": {"+2": {"nearest_atoms_Å": {"N": [1.82, 1.83, 1.84, 2.17]}, "guest_off_its_site_Å": 1.06, "largest_move_of_a_host_atom_Å": 0.24, "the_cell's_moment_μB": 1, "moment_on_the_guest_μB": 0.76, "highest_filled_orbital": {"eV": 0.27, "percent_on_the_guest": 43}, "lowest_empty_orbital": {"eV": 1.96, "percent_on_the_guest": 53}}, "+1": {"nearest_atoms_Å": {"N": [1.88, 1.88, 1.88, 2.2]}, "guest_off_its_site_Å": 1.15, "largest_move_of_a_host_atom_Å": 0.19, "the_cell's_moment_μB": 2, "moment_on_the_guest_μB": 1.5, "highest_filled_orbital": {"eV": 0.98, "percent_on_the_guest": 49}, "lowest_empty_orbital": {"eV": 3.97, "percent_on_the_guest": 53}}, "0": {"nearest_atoms_Å": {"N": [1.97, 1.97, 1.97, 2.31]}, "guest_off_its_site_Å": 1.24, "largest_move_of_a_host_atom_Å": 0.4, "the_cell's_moment_μB": 3, "moment_on_the_guest_μB": 2.2, "highest_filled_orbital": {"eV": 2.35, "percent_on_the_guest": 48}, "lowest_empty_orbital": {"eV": 4.61, "percent_on_the_guest": 39}}, "-1": {"nearest_atoms_Å": {"N": [1.96, 1.96, 1.96, 2.17], "B": [2.36, 2.38, 2.38]}, "guest_off_its_site_Å": 1.42, "largest_move_of_a_host_atom_Å": 0.33, "the_cell's_moment_μB": 0, "highest_filled_orbital": {"eV": 2.64, "percent_on_the_guest": 47}, "lowest_empty_orbital": {"eV": 5.28, "percent_on_the_guest": 43}}, "-2": {"nearest_atoms_Å": {"N": [2.03, 2.03, 2.07, 2.22], "B": [2.21, 2.41, 2.41]}, "guest_off_its_site_Å": 1.47, "largest_move_of_a_host_atom_Å": 0.46, "the_cell's_moment_μB": 1, "moment_on_the_guest_μB": 0.81, "highest_filled_orbital": {"eV": 3.31, "percent_on_the_guest": 43}, "lowest_empty_orbital": {"eV": 5.68, "percent_on_the_guest": 20}}}}, "DD-RSH-CAM": {"moments_and_shares": "Hirshfeld's and Voronoi's, in our DFT code", "nearest_atoms_of_the_replaced_atom_Å": {"N": [1.44, 1.44, 1.44]}, "by_charge": {"+2": {"nearest_atoms_Å": {"N": [1.81, 1.82, 1.83, 2.17]}, "guest_off_its_site_Å": 1.02, "largest_move_of_a_host_atom_Å": 0.24, "the_cell's_moment_μB": 1, "moment_on_the_guest_μB": 0.8, "highest_filled_orbital": {"eV": 0.05, "percent_on_the_guest": 32}, "lowest_empty_orbital": {"eV": 3.11, "percent_on_the_guest": 53}}, "+1": {"nearest_atoms_Å": {"N": [1.88, 1.88, 1.88, 2.21]}, "guest_off_its_site_Å": 1.11, "largest_move_of_a_host_atom_Å": 0.19, "the_cell's_moment_μB": 2, "moment_on_the_guest_μB": 1.55, "highest_filled_orbital": {"eV": 0.74, "percent_on_the_guest": 42}, "lowest_empty_orbital": {"eV": 5.32, "percent_on_the_guest": 51}}, "0": {"nearest_atoms_Å": {"N": [1.96, 1.96, 1.97, 2.35]}, "guest_off_its_site_Å": 1.18, "largest_move_of_a_host_atom_Å": 0.41, "the_cell's_moment_μB": 3, "moment_on_the_guest_μB": 2.31, "highest_filled_orbital": {"eV": 2.29, "percent_on_the_guest": 48}, "lowest_empty_orbital": {"eV": 6.04, "percent_on_the_guest": 33}}, "-1": {"nearest_atoms_Å": {"N": [1.96, 1.96, 1.96, 2.18], "B": [2.39, 2.4, 2.4]}, "guest_off_its_site_Å": 1.38, "largest_move_of_a_host_atom_Å": 0.3, "the_cell's_moment_μB": 0, "highest_filled_orbital": {"eV": 2.79, "percent_on_the_guest": 48}, "lowest_empty_orbital": {"eV": 6.67, "percent_on_the_guest": 39}}, "-2": {"nearest_atoms_Å": {"N": [2.02, 2.04, 2.07, 2.22], "B": [2.2, 2.42, 2.43]}, "guest_off_its_site_Å": 1.44, "largest_move_of_a_host_atom_Å": 0.44, "the_cell's_moment_μB": 1, "moment_on_the_guest_μB": 0.86, "highest_filled_orbital": {"eV": 3.46, "percent_on_the_guest": 41}, "lowest_empty_orbital": {"eV": 6.92, "percent_on_the_guest": 20}}}}}, "structure": {"host": {"relaxed_in": "r²SCAN+rVV10", "relaxed_by": "our DFT code", "cell": {"a": 2.501, "c": 6.529}, "sites": [["B", "2c", "1/3", "2/3", 0.25], ["N", "2d", "1/3", "2/3", 0.75]], "starting_structure": "a measured one from the Crystallography Open Database"}, "defect_in_r²SCAN+rVV10": {"supercell_vectors_Å": [[3.751, -6.497, 6.529], [-7.502, 0.0, 6.529], [-5.001, -8.662, 0.0]], "the_16_nearest_atoms_from_the_guest_by_charge_Å": {"+2": [["N", 1.41, -0.77, -0.91], ["N", 0.04, 1.6, -0.92], ["N", -1.3, -0.75, -1.09], ["N", 0.05, 0.02, 2.19], ["B", -1.24, -0.72, 2.3], ["B", 0.05, 1.52, 2.31], ["B", 1.34, -0.72, 2.31], ["B", -1.23, -2.19, -1.17], ["B", -2.52, 0.03, -1.16], ["B", 1.34, -2.22, -1.07], ["B", -1.25, 2.26, -1.08], ["B", 1.33, 2.23, -1.14], ["B", 2.61, 0.03, -1.12], ["N", -2.46, 1.47, -1.1], ["N", 0.05, -2.87, -1.1], ["N", 2.55, 1.47, -1.15]], "+1": [["N", 1.37, -0.79, -1.05], ["N", -1.36, -0.78, -1.08], ["N", 0.0, 1.57, -1.08], ["N", 0.01, 0.0, 2.23], ["B", -1.28, -0.74, 2.26], ["B", 0.01, 1.48, 2.26], ["B", 1.29, -0.74, 2.25], ["B", -2.55, 0.0, -1.22], ["B", -1.27, 2.21, -1.21], ["B", -1.27, -2.2, -1.24], ["B", 1.27, 2.2, -1.23], ["B", 2.56, -0.01, -1.2], ["B", 1.29, -2.21, -1.2], ["N", -2.5, 1.45, -1.19], ["N", 0.01, -2.89, -1.21], ["N", 2.51, 1.44, -1.2]], "0, not settled": [["N", -1.37, -1.15, 0.81], ["N", 1.36, -1.15, 0.83], ["N", -0.01, 1.14, 1.63], ["N", -0.01, -0.41, -2.34], ["B", -0.01, 1.06, -2.27], ["B", -1.26, 1.8, 1.48], ["B", 1.24, 1.8, 1.49], ["B", -2.54, -0.41, 1.13], ["B", 2.52, -0.41, 1.16], ["B", 1.26, -1.13, -2.28], ["B", -1.28, -1.13, -2.29], ["N", -2.5, 1.05, 1.26], ["N", 2.49, 1.05, 1.29], ["B", 1.27, -2.56, 1.0], ["B", -1.27, -2.55, 1.0], ["N", 1.25, 1.77, -2.15]], "-1": [["N", 0.0, 1.6, 1.14], ["N", -1.38, -0.8, 1.14], ["N", 1.37, -0.79, 1.16], ["N", 0.0, 0.0, -2.2], ["B", 1.24, -0.72, -1.88], ["B", 0.0, 1.44, -1.89], ["B", -1.25, -0.72, -1.89], ["B", 1.28, -2.19, 1.37], ["B", -2.54, -0.02, 1.36], ["B", 2.53, -0.02, 1.37], ["B", -1.26, 2.21, 1.36], ["B", -1.28, -2.18, 1.39], ["B", 1.25, 2.2, 1.39], ["N", 1.25, -2.18, -1.88], ["N", 2.51, 0.01, -1.9], ["N", -1.25, -2.18, -1.89]], "-2": [["N", -0.24, 1.75, 1.01], ["N", -1.63, -0.67, 1.02], ["N", 1.03, -0.6, 1.71], ["B", 0.96, -0.56, -1.93], ["N", -0.28, 0.15, -2.24], ["B", -0.27, 1.56, -1.84], ["B", -1.5, -0.56, -1.83], ["B", 2.22, 0.13, 1.62], ["B", 0.99, -2.01, 1.62], ["B", 0.96, 2.35, 1.4], ["B", -1.55, -2.02, 1.39], ["N", 0.97, -2.04, -1.9], ["N", 2.24, 0.17, -1.93], ["B", -1.5, 2.33, 1.24], ["B", -2.77, 0.12, 1.24], ["N", 2.23, 1.6, 1.5]]}}}, "notes": {"on all the methods": ["Charges from +3 to −3 were calculated, in a supercell of 96 atoms whose images lie 9.9 Å apart. There, at one mean-value k-point, away from Γ, VASP relaxed 68 defect structures with PBEsol, and then, with r²SCAN+rVV10, the best at each charge that the defect held. A relaxation stops, often at its first step in the second functional, once it is predicted to gain under 4 meV more in the first or 8 meV in the second (16 after its first step), and that gain is counted. One that runs out of steps may have up to 50 meV left. The size correction (after Kumagai and Oba) uses a static permittivity of 3.2 to 6.3 by axis. Of the structures in PBEsol, 36 began from random distortions, at charges of +2, +1, 0, −1 and −2. Where PBEsol left other forms near the best there, the lowest few were relaxed in r²SCAN+rVV10 too. Last, four in PBEsol began from the best structure of a nearby charge. That stage found no clearly lower state that is counted.", "Only the nearest neighbours are listed, so longer bonds may be left out.", "Every value leaves out spin–orbit coupling, which in r²SCAN+rVV10 hardly changes the host's gap.", "The host was relaxed with its symmetry kept. On a coarser k-mesh that both codes took, VASP's gap with the supercell's PAW files differs from our DFT code's in HSE06 by −0.008 eV (−0.1%), and in DD-RSH-CAM by −0.008 eV (−0.1%).", "DD-RSH-CAM's share of exact exchange comes from the electronic permittivity in r²SCAN, and wasn't made self-consistent. Fitted to the screening in the random-phase approximation on r²SCAN's bands, its inverse range is 1.42 Å⁻¹.", "The search can still miss a lower structure. In 91 settled defects of a random sample, twelve further random starting structures at each charge that they held lowered the least energy at some Fermi level by over 0.1 eV in 11, in r²SCAN's first supercell. The median of those falls was 0.4 eV (17% of the gap), and the largest 1.9 eV. Counting unstable charges too, 27 of 424 states fell by over 0.1 eV. This record's values include no such further random structures.", "To scale any error here, 0.1 eV is 1.8% of this crystal's gap in HSE06. The tests and other runs of ours that the methods' notes cite mostly used earlier builds of the programs."], "on r²SCAN+rVV10": ["Aligned by the mean electrostatic potential, HSE06's valence-band top lies 0.55 eV below r²SCAN+rVV10's, and its conduction-band bottom 0.21 eV above r²SCAN+rVV10's, whose gap is 4.76 eV with the supercell's settings. Unless it is said below, a deep level stays put while those edges move, so its depth changes by that edge's shift.", "With r²SCAN+rVV10, VASP also relaxed the states that are stable or nearly so in a larger supercell, of 200 atoms whose images lie 12.5 Å apart, and corrected them likewise. That changed their energies by −0.06 eV at +2, −0.03 eV at +1, −0.02 eV at 0, −0.04 eV at −1 and −0.08 eV at −2. The results include those changes, while the structures and the relaxation that follows a capture are the first cell's. Any other charge takes the change of the nearest one that was repeated. Counting from the valence-band top, the first cell alone gave (+2/+1) at 0.57 eV; (+1/0) at 2.90 eV; (0/−1) at 3.92 eV; (−1/−2) at 5.33 eV.", "At a charge of +2, with one unpaired electron and 83% of the atoms' spin on one Mo, it has 4 N at 1.85 to 2.19 Å, where B had 3 N at 1.44 Å, and lies 1.1 Å off the site. At a charge of +1, with two unpaired electrons and 88% of the atoms' spin on one Mo, it has 4 N at 1.90 to 2.23 Å, where B had 3 N at 1.44 Å, and lies 1.2 Å off the site. At a charge of 0, with three unpaired electrons and 88% of the atoms' spin on one Mo, it has 4 N at 1.97 to 2.38 Å, where B had 3 N at 1.44 Å, and lies 1.3 Å off the site. At a charge of −1, it has 4 N at 1.96 to 2.20 Å and 3 B at 2.37 Å, where B had 3 N at 1.44 Å, and lies 1.5 Å off the site. At a charge of −2, with one unpaired electron and 85% of the atoms' spin on one Mo, it has 4 N at 2.03 to 2.27 Å and 3 B at 2.23 to 2.43 Å, where B had 3 N at 1.44 Å, and lies 1.5 Å off the site.", "At a charge of 0 the defect can capture a hole from the valence-band top, which frees 2.91 eV. The atoms then move, by 4.9 amu^½ Å in mass-weighted distance, and give 0.85 eV to phonons, so the emission peaks at 2.06 eV. Of that relaxation, 0.13 eV is the correction for the cell's size, mostly for the ions' polarisation beyond it. The motion and its forces are only those within the cell. By the forces that set off that motion, the phonons' mean energy is 78 meV. That makes the band 0.61 eV wide at half its height in the cold, and 0.64 eV at 300 K. The two states' parabolas cross 1.2 eV up, which is the classical barrier to capture without light. Any error in HSE06's gap passes into these energies. Stiff modes rule the phonons' mean energy, and far softer ones the atoms' motion, so that Huang–Rhys factor can't be trusted. This isn't the light of a transition within Mo's own d or f shells, which wasn't calculated. In our tests of an earlier version of this method in GaN, emission peaks were 0.15 to 0.9 eV too low, or 4 to 26% of its gap.", "Each layer's mean position in its plane was held, since in a supercell one defect can make whole layers slide, as it couldn't in a large crystal. Where Mo has a partly filled d or f shell, its levels are less sure, since r²SCAN misplaces such a shell. The spin isn't settled, since in the first supercell, with one unpaired electron the charge of 0 lies only about 0.10 eV higher than with three. That near the conduction-band bottom, and at so high a charge, (−1/−2) may not lie in the gap at all, given the error of the correction for the cell's size.", "With the Fermi level at the valence-band top, the formation energy is 21.19 eV at a charge of −3. By these runs that charge is never stable, and in a larger cell the defect may not keep it.", "N₂ is taken as no richer than at 1000 K and 1 bar, and all else is at 0 K.", "The supercell's shape and volume were held, and the strain around this Mo reaches its images, so the formation energies may be too high or too low.", "The size correction reaches 4.1 eV in the first supercell, so the energy at a charge of +3 and +2 is less sure. HSE06 often makes so wide a gap too narrow, by a few tenths of an eV or, in the widest, by over 2 eV, so levels may lie further from one edge or both than is given, and one just inside the true gap may be missed. The edges' error also passes into the formation energies of charged states, and of those with a shallow or localised carrier.", "The chemical potentials rest on energies at 0 K in r²SCAN+rVV10, by our DFT code, of the elements, the host and any competing phases, each relaxed within its symmetry and searched for lower magnetic states in small cells. Those phases were picked from lists of known and predicted crystals by earlier calculations and learned potentials' estimates, so one may have been missed. Unmeasured cells that seem to be only the host with a little of the guest weren't counted.", "The potentials depend on a compound of which our lists have no measured structure. If it isn't really so stable, the defect would usually cost less."], "on HSE06": ["Our DFT code then relaxed the perfect cell and eight of the defect's structures in HSE06, on the same lattice but without dispersion forces. The perfect cell's atoms hardly moved. The valence-band top is the perfect cell's highest level, moved by HSE06's step from its k-point to the true top, and the gap of 5.5 eV is HSE06's by our DFT code.", "At each structure's end our DFT code searched for a lower electronic state, with the net spin free. The atoms were held in that search, so it can miss a state that is lower only once they have moved. For the states that count it found none more than 0.03 eV lower.", "With r²SCAN+rVV10, VASP also relaxed the states that are stable or nearly so in a larger supercell, of 200 atoms whose images lie 12.5 Å apart, and corrected them likewise. That changed their energies by −0.06 eV at +2, −0.03 eV at +1, −0.02 eV at 0, −0.04 eV at −1 and −0.08 eV at −2. HSE06 wasn't run in that cell, and its energies at those charges are given the same changes. Any other charge takes the change of the nearest one that was repeated.", "As the Fermi level rises through the gap, the defect's charge goes from +2 to +1, then 0, then −1, then −2. (+2/+1) lies 0.41 eV above the valence-band top and 5.10 eV below the conduction-band bottom. (+1/0) lies 2.92 eV above the valence-band top and 2.60 eV below the conduction-band bottom. (0/−1) lies 3.85 eV above the valence-band top and 1.66 eV below the conduction-band bottom. (−1/−2) lies 5.30 eV above the valence-band top and 0.21 eV below the conduction-band bottom.", "Counting from the valence-band top, the study from r²SCAN+rVV10's energies, in the same gap, has (+2/+1) at 0.60 eV; (+1/0) at 2.91 eV; (0/−1) at 3.90 eV; (−1/−2) at 5.29 eV.", "At a charge of +2, with one unpaired electron and 76% of the atoms' spin on one Mo, it has 4 N at 1.82 to 2.17 Å, where B had 3 N at 1.44 Å, and lies 1.1 Å off the site. At a charge of +1, with two unpaired electrons and 75% of the atoms' spin on one Mo, it has 4 N at 1.88 to 2.20 Å, where B had 3 N at 1.44 Å, and lies 1.2 Å off the site. At a charge of 0, with three unpaired electrons and 73% of the atoms' spin on one Mo, it has 4 N at 1.97 to 2.31 Å, where B had 3 N at 1.44 Å, and lies 1.2 Å off the site. At a charge of −1, it has 4 N at 1.96 to 2.17 Å and 3 B at 2.37 Å, where B had 3 N at 1.44 Å, and lies 1.4 Å off the site. At a charge of −2, with one unpaired electron and 77% of the atoms' spin on one Mo, it has 4 N at 2.03 to 2.22 Å and 3 B at 2.21 to 2.41 Å, where B had 3 N at 1.44 Å, and lies 1.5 Å off the site.", "The defect's own relaxation in HSE06 gained 0.05 eV at +3, 0.03 eV at +2, 0.03 eV at +1, 0.03 eV at 0, 0.03 eV at −1, 0.04 eV at −2 and 0.02 eV at −3.", "At a charge of 0 the defect can capture a hole from the valence-band top, which frees 2.92 eV. The atoms then move, by 4.5 amu^½ Å in mass-weighted distance, and give 0.90 eV to phonons, so the emission peaks at 2.01 eV. Of that relaxation, 0.13 eV is the correction for the cell's size, mostly for the ions' polarisation beyond it. The motion and its forces are only those within the cell. By the forces that set off that motion, the phonons' mean energy is 83 meV. That makes the band 0.65 eV wide at half its height in the cold, and 0.67 eV at 300 K. The two states' parabolas cross 1.1 eV up, which is the classical barrier to capture without light. Any error in HSE06's gap passes into these energies. Stiff modes rule the phonons' mean energy, and far softer ones the atoms' motion, so that Huang–Rhys factor can't be trusted. This isn't the light of a transition within Mo's own d or f shells, which wasn't calculated. This hybrid's light, as it's calculated here, wasn't checked against measurement.", "Each layer's mean position in its plane was held, since in a supercell one defect can make whole layers slide, as it couldn't in a large crystal. Where Mo has a partly filled d or f shell, its levels are less sure, since its starting structures and spins come from semilocal functionals, and a hybrid too can misplace such a shell. That near the conduction-band bottom, and at so high a charge, (−1/−2) may not lie in the gap at all, given the error of the correction for the cell's size.", "HSE06 often makes so wide a gap too narrow, by a few tenths of an eV or, in the widest, by over 2 eV, so levels may lie further from one edge or both than is given, and one just inside the true gap may be missed."], "on DD-RSH-CAM": ["Our DFT code then relaxed the perfect cell and eight of the defect's structures in DD-RSH-CAM, on the same lattice but without dispersion forces. The perfect cell's atoms hardly moved. The valence-band top is the perfect cell's highest level, moved by DD-RSH-CAM's step from its k-point to the true top, and the gap of 6.7 eV is DD-RSH-CAM's by our DFT code. DD-RSH-CAM's share of exact exchange falls from 100% at short range to 26% at long range, which is the inverse of the crystal's electronic permittivity, and is half way between at 0.3 Å.", "At each structure's end our DFT code searched for a lower electronic state, with the net spin free. The atoms were held in that search, so it can miss a state that is lower only once they have moved. For the states that count it found none more than 0.03 eV lower.", "With r²SCAN+rVV10, VASP also relaxed the states that are stable or nearly so in a larger supercell, of 200 atoms whose images lie 12.5 Å apart, and corrected them likewise. That changed their energies by −0.06 eV at +2, −0.03 eV at +1, −0.02 eV at 0, −0.04 eV at −1 and −0.08 eV at −2. DD-RSH-CAM wasn't run in that cell, and its energies at those charges are given the same changes. Any other charge takes the change of the nearest one that was repeated.", "As the Fermi level rises through the gap, the defect's charge goes from +2 to +1, then 0, then −1, then −2. (+2/+1) lies 0.84 eV above the valence-band top and 5.89 eV below the conduction-band bottom. (+1/0) lies 3.53 eV above the valence-band top and 3.20 eV below the conduction-band bottom. (0/−1) lies 4.88 eV above the valence-band top and 1.85 eV below the conduction-band bottom. (−1/−2) lies 6.07 eV above the valence-band top and 0.66 eV below the conduction-band bottom.", "Counting from the valence-band top, the study from r²SCAN+rVV10's energies, in HSE06's gap of 5.5 eV, has (+2/+1) at 0.60 eV; (+1/0) at 2.91 eV; (0/−1) at 3.90 eV; (−1/−2) at 5.29 eV. That puts (+2/+1) 4.91 eV, (+1/0) 2.61 eV, (0/−1) 1.61 eV and (−1/−2) 0.23 eV below HSE06's conduction-band bottom.", "At a charge of +2, with one unpaired electron and 79% of the atoms' spin on one Mo, it has 4 N at 1.81 to 2.17 Å, where B had 3 N at 1.44 Å, and lies 1.0 Å off the site. At a charge of +1, with two unpaired electrons and 77% of the atoms' spin on one Mo, it has 4 N at 1.88 to 2.21 Å, where B had 3 N at 1.44 Å, and lies 1.1 Å off the site. At a charge of 0, with three unpaired electrons and 77% of the atoms' spin on one Mo, it has 4 N at 1.96 to 2.35 Å, where B had 3 N at 1.44 Å, and lies 1.2 Å off the site. At a charge of −1, it has 4 N at 1.96 to 2.18 Å and 1 B at 2.39 Å, where B had 3 N at 1.44 Å, and lies 1.4 Å off the site. At a charge of −2, with one unpaired electron and 77% of the atoms' spin on one Mo, it has 4 N at 2.02 to 2.22 Å and 3 B at 2.20 to 2.43 Å, where B had 3 N at 1.44 Å, and lies 1.4 Å off the site.", "The defect's own relaxation in DD-RSH-CAM gained 0.15 eV at +3, 0.09 eV at +2, 0.08 eV at +1, 0.07 eV at 0, 0.07 eV at −1, 0.08 eV at −2 and 0.05 eV at −3.", "At a charge of 0 the defect can capture a hole from the valence-band top, which frees 3.53 eV. The atoms then move, by 4.2 amu^½ Å in mass-weighted distance, and give 0.97 eV to phonons, so the emission peaks at 2.56 eV. Of that relaxation, 0.13 eV is the correction for the cell's size, mostly for the ions' polarisation beyond it. The motion and its forces are only those within the cell. By the forces that set off that motion, the phonons' mean energy is 86 meV. That makes the band 0.68 eV wide at half its height in the cold, and 0.70 eV at 300 K. The two states' parabolas cross 1.7 eV up, which is the classical barrier to capture without light. Any error in DD-RSH-CAM's gap passes into these energies. Stiff modes rule the phonons' mean energy, and far softer ones the atoms' motion, so that Huang–Rhys factor can't be trusted. This isn't the light of a transition within Mo's own d or f shells, which wasn't calculated. This hybrid's light, as it's calculated here, wasn't checked against measurement.", "Each layer's mean position in its plane was held, since in a supercell one defect can make whole layers slide, as it couldn't in a large crystal. Where Mo has a partly filled d or f shell, its levels are less sure, since its starting structures and spins come from semilocal functionals, and a hybrid too can misplace such a shell."]}, "run_times": ["HSE06 single point, with a search for lower states, in our DFT code (96 atoms): 127 s on 8 vCPUs (AMD EPYC).", "HSE06 relaxation, with a search for lower states, in our DFT code, 2 runs (96 atoms): 59 to 344 s each on 8 vCPUs (AMD EPYC).", "HSE06 band edges of the host in our DFT code (4 atoms): 4 s on 16 vCPUs (AMD EPYC).", "HSE06 relaxation, with a search for lower states, in our DFT code, 8 runs (96 atoms): 15 to 30 s each on one H200.", "DD-RSH-CAM single point, with a search for lower states, in our DFT code (96 atoms): 214 s on 8 vCPUs (AMD EPYC).", "DD-RSH-CAM relaxation, with a search for lower states, in our DFT code, 2 runs (96 atoms): 92 to 428 s each on 8 vCPUs (AMD EPYC).", "DD-RSH-CAM band edges of the host in our DFT code (4 atoms): 5 s on 16 vCPUs (AMD EPYC).", "DD-RSH-CAM relaxation, with a search for lower states, in our DFT code, 8 runs (96 atoms): 25 to 49 s each on one H200.", "HSE06 single point, with a search for lower states, in our DFT code (96 atoms): 12 s on one H200.", "DD-RSH-CAM single point, with a search for lower states, in our DFT code (96 atoms): 21 s on one H200.", "HSE06 single point of a reference in our DFT code, 2 runs (1 to 12 atoms): 19 to 58 s each on 8 vCPUs (AMD EPYC, Intel Xeon).", "r²SCAN+rVV10 single point, with a search for lower states, in our DFT code, 6 runs (96 atoms): 48 to 99 s each on 8 vCPUs (AMD EPYC, Intel Xeon).", "r²SCAN+rVV10 single point of a reference in our DFT code, 2 runs (1 to 12 atoms): 7 to 8 s each on 8 vCPUs (AMD EPYC).", "G₀W₀ of the host in our DFT code (4 atoms): 4 s on 32 vCPUs (AMD EPYC).", "G₀W₀ of a doped supercell in our DFT code (96 atoms): 34 s on 16 vCPUs (AMD EPYC)."]}